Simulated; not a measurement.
{"formula": "ScRhTe", "space_group": "F-43m", "property": "refractive index and optical absorption", "method": {"name": "r²SCAN by independent particles, moved to HSE06's gap, without excitons, local fields, phonons or spin–orbit coupling", "program": "dft", "known_error": "In our tests on 54 crystals with direct gaps over 1.2 eV, it missed the refractive index measured below the gap by 3% on average, while Abbe numbers were about a quarter too high, and absorption near the edge was often only half the measured."}, "notes": ["The onsets share the error of HSE06's gap. In our tests on 13 compounds of Ru, Rh or Os without moments, to which it gave under 2.3 eV, HSE06's gap was always wider than the measured one, by 0.35 eV on average."], "caution": "Some of these results are doubtful; see the notes after them.", "values": {"refractive_index_at_long_wavelengths": 3.83, "electronic_permittivity": 14.7, "refractive_index_at_589_nm": 4.16, "abbe_number": null, "onset_of_direct_absorption_at_1_per_μm_eV": 1.01, "onset_above_band_gap_eV": 0.02, "onset_of_direct_absorption_at_10_per_μm_eV": 1.55, "direct_absorption_at_589_nm_per_μm": 23, "efficiency_of_an_ideal_solar_cell_0.5_μm_thick_by_direct_absorption_percent": 30.7}, "structure": {"cell": {"a": 6.276}, "sites": [["Sc", "4a", 0, 0, 0], ["Rh", "4c", 0.25, 0.25, 0.25], ["Te", "4b", 0.5, 0.5, 0.5]], "relaxed_in": "r²SCAN", "starting_structure": "a calculated one from the Materials Project"}, "ground_state": {"method": "r²SCAN", "program": "dft", "energy_above_hull_meV_per_atom": 0, "magnetic_order": "none"}, "notes_on_the_results": {"notes": ["Every transition is moved up by 0.16 eV, which makes the least direct gap 0.99 eV, as in HSE06. That is also its band gap.", "The transition across r²SCAN's least direct gap, at Γ, is allowed: its Kane energy 2|p|²/m is 2.49 eV, as a mean over polarisations. That is summed over the 3 transitions within about 0.03 eV of the lowest.", "Up to 8 eV, the mean ε₂, smoothed, has peaks of 18 at 3.1 eV, 18 at 4.6 eV and 12 at 7.0 eV.", "Light of 589 nm lies above the direct gap, so the index there is the real part of a complex one, which we haven't tested and which can change fast with the wavelength. The index doesn't rise from 656 nm to 486, where it is 4.23 and 4.18, so it has no Abbe number.", "Sunlight (AM1.5G) offers 48.6 mA/cm² above the band gap of 0.99 eV, of which a film 500 nm thick on a mirror, with no reflection at its front, absorbs 47.4. With only the radiative loss of a perfect absorber with that gap, a film's efficiency would be 30.7%.", "Spin–orbit coupling, which is left out, narrows the least direct gap by 0.08 eV, and may move the onsets by as much.", "The remaining notes are on the crystal's structure and ground state.", "Without spin–orbit coupling, a narrow gap in r²SCAN of a compound of Sb, Te, Hg or Tl can be too wide as well as too narrow."]}, "run_times": {"this_property": ["HSE06 single point with band energies (3 atoms, 6×6×6 k-mesh, bands at 1 k-point): 11 s on 16 vCPUs (AMD EPYC).", "HSE06 single point (3 atoms, 6×6×6 k-mesh): 7 s on 16 vCPUs (AMD EPYC).", "r²SCAN single point with independent-particle optics, 2 runs (3 atoms, 8×8×8 k-mesh): 7 s (1 k-point for the optics, 16 empty bands) and 16 s (23 empty bands) on 4 vCPUs (AMD EPYC).", "Together these used 6.3 vCPU-minutes."]}}